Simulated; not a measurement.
{"formula": "Fr2AgScBr6", "space_group": "Fm-3m", "property": "spin–orbit splittings at the band edges", "method": {"name": "r²SCAN with spin–orbit coupling", "program": "dft", "known_error": "In our tests on 11 semiconductors with no atom heavier than tellurium, r²SCAN's split-off energies were typically 5% under the measured ones (in Carrier and Wei, arXiv:cond-mat/0403409), while its gaps are usually too narrow, and its spin splittings have had only one test against measurement (Sakano et al., arXiv:1205.3005)."}, "notes": ["The bands, and so the gap, were made self-consistent with spin–orbit coupling, with no atom moved.", "The crystal has an inversion, which with time reversal keeps every level twofold, so no band's spins are split.", "The remaining notes are on the crystal's structure and ground state.", "Nearly all the compounds of Fr from which the hull is built are copies of like elements' compounds, so a missing competing phase is likelier than usual.", "r²SCAN+rVV10 puts Cu's and Ag's filled d levels too high, so such a compound's gap is typically 1 to 2 eV too narrow, and can close."], "values": {"r²SCAN_gap_without_the_coupling_eV": 3.2, "r²SCAN_gap_with_the_coupling_eV": 3.1, "valence_top_at": "L", "conduction_bottom_at": "X", "valence_spin_splitting_meV": 0, "valence_spin_splitting_coefficient_α_eV_Å": 0, "conduction_spin_splitting_meV": 0, "conduction_spin_splitting_coefficient_α_eV_Å": 0}, "structure": {"cell": {"a": 10.96}, "sites": [["Fr", "8c", 0.25, 0.25, 0.25], ["Ag", "4a", 0, 0, 0], ["Sc", "4b", 0.5, 0.5, 0.5], ["Br", "24e", 0.2583, 0, 0]], "relaxed_in": "r²SCAN+rVV10", "starting_structure": "a guess, made by putting other elements into another crystal's structure, with its cell estimated from like compounds, by learned potentials and a fit to DFT's volumes"}, "ground_state": {"method": "r²SCAN+rVV10", "program": "dft", "energy_above_hull_meV_per_atom": 0, "magnetic_order": "none"}, "notes_on_the_results": {"notes": ["Without the coupling, neither edge is a threefold level that lies clear of the other bands, so no split-off energy is given."]}, "run_times": {"this_property": ["r²SCAN single point, 2 runs (10 atoms): 11 s (3×3×3 k-mesh) and 16 s (5×5×5 k-mesh) on 4 vCPUs (Intel Xeon).", "r²SCAN single point with band energies, 2 runs (10 atoms, 3×3×3 k-mesh): 9 s (bands at 6 k-points) and 18 s (bands at 22 k-points) on 4 vCPUs (Intel Xeon).", "r²SCAN+SOC single point with band energies (10 atoms, 3×3×3 k-mesh, with a search for the band edges over many further k-points): 92 s on 16 vCPUs (Intel Xeon).", "Together these used 28 vCPU-minutes."]}}